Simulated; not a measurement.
{"formula": "C6H5N3O3", "space_group": "P2_1/c", "property": "spin–orbit splittings at the band edges", "method": {"name": "r²SCAN with spin–orbit coupling", "program": "dft", "known_error": "In our tests on 11 semiconductors with no atom heavier than tellurium, r²SCAN's split-off energies were typically 5% under the measured ones (in Carrier and Wei, arXiv:cond-mat/0403409), while its gaps are usually too narrow, and its spin splittings have had only one test against measurement (Sakano et al., arXiv:1205.3005)."}, "notes": ["The bands, and so the gap, were made self-consistent with spin–orbit coupling, with no atom moved.", "The crystal has an inversion, which with time reversal keeps every level twofold, so no band's spins are split.", "Coordinates of k are in the reciprocal axes of the conventional cell.", "The remaining notes are on the crystal's structure and ground state.", "In a crystal of molecules, the gap in r²SCAN+rVV10 was typically 35 to 45% narrower than by G₀W₀ in our tests."], "values": {"r²SCAN_gap_without_the_coupling_eV": 2.48, "r²SCAN_gap_with_the_coupling_eV": 2.48, "valence_top_at": "zone-boundary point k = (0.5, 0, 0)", "conduction_bottom_at": "zone-boundary point k = (0.5, 0, 0)", "valence_spin_splitting_meV": 0, "valence_spin_splitting_coefficient_α_eV_Å": 0, "conduction_spin_splitting_meV": 0, "conduction_spin_splitting_coefficient_α_eV_Å": 0}, "structure": {"cell": {"a": 6.131, "b": 13.152, "c": 8.823, "beta": 104.99}, "sites": [["C", "4e", 0.0723, 0.2015, 0.4017], ["C", "4e", 0.089, 0.1959, 0.8753], ["C", "4e", 0.2288, 0.0302, 0.3918], ["C", "4e", 0.2329, 0.1371, 0.3649], ["C", "4e", 0.403, 0.1762, 0.3027], ["C", "4e", 0.4103, 0.2202, 0.7803], ["H", "4e", 0.0278, 0.64, 0.6015], ["H", "4e", 0.0613, 0.6725, 0.0508], ["H", "4e", 0.2614, 0.0798, 0.8044], ["H", "4e", 0.4618, 0.6836, 0.7653], ["H", "4e", 0.4706, 0.6271, 0.2244], ["O", "4e", 0.2381, 0.5385, 0.2882], ["O", "4e", 0.2716, 0.5271, 0.5397], ["O", "4e", 0.268, 0.6751, 0.429], ["N", "4e", 0.2338, 0.5565, 0.9138], ["N", "4e", 0.2551, 0.1603, 0.8168], ["N", "4e", 0.2601, 0.5807, 0.4217]], "relaxed_in": "r²SCAN+rVV10", "starting_structure": "a measured one from the Crystallography Open Database"}, "ground_state": {"method": "r²SCAN+rVV10", "program": "dft", "energy_above_hull_meV_per_atom": 482, "magnetic_order": "none"}, "notes_on_the_results": {"notes": ["Without the coupling, neither edge is a threefold level that lies clear of the other bands, so no split-off energy is given.", "The remaining notes are on the crystal's structure and ground state.", "Its volume ends 8% smaller than in the measured structure from which it began. The calculation leaves out thermal and zero-point expansion."]}, "run_times": {"this_property": ["r²SCAN single point, 2 runs (68 atoms): 14 s (12 k-points) and 35 s (72 k-points) on 16 vCPUs (Intel Xeon).", "r²SCAN single point with band energies, 3 runs (68 atoms, 12 k-points): from 20 s (bands at 17 k-points) to 26 s (bands at 46 k-points) on 16 vCPUs (Intel Xeon), summing to 69 s.", "r²SCAN+SOC single point with band energies (68 atoms, 12 k-points, with a search for the band edges over many further k-points): 19 s on 16 vCPUs (AMD EPYC).", "Together these used 37 vCPU-minutes."]}}